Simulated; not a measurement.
{"film": "amorphous InGaZnO₄", "defect": "an oxygen vacancy", "series": "Oxygen vacancies in amorphous InGaZnO₄, from site to site", "method": "Plane-wave PAW DFT in our DFT code, at the one k-point (¼, ¼, ¼) and at the film's own fixed lattice. r²SCAN found the structures, with the middle of a smooth cutoff at 330 eV in the searches and then at 540 eV. HSE06, DD-PBE0 and HISS are single points at those structures, at 510 eV. DD-PBE0 has 1/ε∞ = 0.276 of exact exchange, by the film's calculated ε∞, and HISS is a double range-separated hybrid. An even number of electrons was relaxed without spin, and then tested for a lower magnetic state in r²SCAN, but in the hybrids only at saddles with a narrow gap. \"HSE06, relaxed\" is no single point, but has each structure converged again in HSE06. At each charge DFT relaxed starting structures about the site, and for a full shell that stayed there a learned potential proposed more. The lowest form at the site was taken, which needn't be the lowest in the cell. Where hops were searched, it then settled, step by step, into any lower minimum that it reaches with its electrons kept, either over less than 0.2 eV or, if that minimum is no hop away, by a way no higher than its lowest hop. Values are for the settled form unless they say otherwise. A vacancy lies at that O site of the perfect film which is left over when all O are matched to those by the least movement, so it can move while trapped electrons stay on some of the same metals. An ionised one often settles at another site, and its main level then includes that move. Annealing, which wasn't done, would let an ionised one find lower sites and the glass close up further about it, and so raise its levels. A formation energy has the Fermi level at the conduction edge, counts O from ½O₂ and H from ½H₂ at rest, and has Kumagai and Oba's correction for a charge's images. A level (q/q′) is the Fermi level at which those charges tie. Levels are counted from the same method's conduction edge in the perfect cell, with its atoms at rest, so a negative one is in the gap and a positive one in the band. That edge is at Γ, from a 2×2×2 mesh. Electrons that spread over more than a quarter of the atoms are the band's, and give no value. Atoms' shares and charges, lengths and harmonic wavenumbers are r²SCAN's. A free energy adds the ideal gas and three modes for each atom that comes or goes, and no other change in the film's vibrations or edges. To see whether the glass itself had relaxed, each full shell's form was undone, with any missing O put back in the best of up to 25 holes. A form one hop away wasn't, and may include such a gain. It's the end of one of the lowest few hops, and others may end lower. In, Ga and Zn count as bonded to O within 2.65, 2.35 and 2.5 Å, and to H within 2.45, 2.2 and 2.25. A bond to O is broken or made if it passes that by 0.15 Å on both sides. Coordinates are in Å from the O, the vacant site, the H or the middle of two H.", "film's_making": "The film is modelled by 8 cubic, periodic and stoichiometric cells of 168 atoms, with no surface and no hydrogen of their own. A learned potential cooled each from a melt, at 10 K/ps from 1,900 to 700 K, at no pressure. r²SCAN relaxed the cells to zero pressure, though a cube keeps a shear stress of about 1 GPa, and aged them: it put a vacancy (neutral, and +2) or a proton at each O, or a hydride beside each metal atom, relaxed, undid that and relaxed again, and kept any form that was over 0.04 eV lower with no O–O or metal–metal bond. A wider search can still find lower ones. A sputtered or ALD film isn't made so, and its structure may differ.", "known_errors": "At 34 sites r²SCAN's search was repeated with twice the effort and another seed. Of their 60 forms, 49 kept their energy within 0.05 eV. Seven came out lower, by up to 0.4 eV (about 30% of r²SCAN's gap), and four higher, by up to 0.75. Forms in five compositions were relaxed again in cells eight times as large, in r²SCAN at the lower cutoff and with no new search. Some bare vacancies then gave their electrons to the band, and fell by 0.4 to 1.5 eV (30% of r²SCAN's gap or more), so the small cell can hold forms that a film wouldn't. They were all three neutral ones whose filled level lay within 0.3 eV of the conduction edge, three of 13 from there to 0.7, and seven of nine at +1 within 0.6, but none of 13 deeper forms. With electrons kept at the defect, 39 levels moved by 0.05 eV (root mean square; 4% of that gap), and 81 formation energies by 0.06, but 20 others, in which more than five atoms move over 0.5 Å, by 0.18 (15%). At the same structures, 16 r²SCAN levels differed in VASP by 0.04 eV, and 40 formation energies by 0.07 (root mean squares; 3 and 5% of the gap). From each method's conduction edge, 29 levels lay on average 0.57 eV higher in r²SCAN than in the RPA with G₀W₀'s edge, and 0.40 higher in HSE06 (19 and 14% of G₀W₀'s gap). DD-PBE0's and HISS's differed from the RPA's by 2 and 5% of it (root mean squares), though their gaps are 17% wider. Where the ionised vacancy barely stays at its site, how far it settles depends on the search. ", "lab_check": "We found no measured thermodynamic level or formation energy of this defect in an amorphous film, so those and their trends with composition are unchecked. In crystalline ZnO, each method makes the vacancy deep, with no stable +1 charge, as is observed. Its filled level's depth there was 32% (1.0 eV) less than its absorption peak's energy in HSE06, which misses our bar of 0.8 eV, and 9 to 11% less in DD-PBE0 and HISS. With no bar set, 53 neutral vacancies' filled levels in amorphous InGaZnO₄ were compared with the mean optical depths of states in two sorts of transistor, which were put down to vacancies only by comparison with DFT. On average HSE06's were 17 and 31% too shallow, DD-PBE0's 36 and 13% too deep, and HISS's within 15%. HSE06's gap of amorphous InGaZnO₄ is 21% under measured ones, and DD-PBE0's and HISS's are 8 to 9% over.", "cell": {"atoms": "In24 Ga24 Zn24 O96", "side_Å": 12.85, "film's_density_g/cm³": 5.84}, "site": "cell 7, site 126 (In3Ga), an O that was chosen at random, apart from its cell's others", "that_O_in_the_perfect_film": {"its_metals_(and_how_many_O_each_has)": "Ga at 1.99 Å (5 O), In at 2.14 Å (6 O), In at 2.23 Å (6 O), In at 2.35 Å (6 O)", "Bader_charge_e": -1.3, "electron's_potential_energy_over_the_mean_at_O_eV": 0.44, "atoms_within_3.5_Å_xyz": "O 0.00 0.00 0.00; Ga 1.32 -0.79 1.27; In -1.26 -1.05 -1.38; In 1.37 1.46 -0.99; In -1.75 -0.32 1.53; O 2.51 0.62 0.73; O -0.03 -0.43 2.67; O -1.52 0.96 -2.21; O 1.37 -2.51 0.40; O -1.56 -2.41 0.46; O 0.49 2.94 0.30; O -3.03 0.06 -0.13; O 0.26 -2.07 -2.30; O 2.75 0.03 -1.74; O -1.63 1.86 2.16"}, "cell's_gap_eV": {"r²SCAN": 1.25, "HSE06": 2.35, "DD-PBE0": 3.3, "HISS": 3.25, "HSE06, relaxed": 2.42}, "calculated_static_permittivity_in_the_correction": 13.1, "charges": [{"charge": "+2", "starting_structures": "28, of which 1 went to another place or bonding", "has_settled_at_another_O_site": {"its_metals_(and_how_many_O_each_has)": "Ga at 1.84 Å (4 O), Zn at 1.93 Å (4 O), Zn at 2.05 Å (4 O), Zn at 2.27 Å (6 O)", "Bader_charge_e": -1.3, "electron's_potential_energy_over_the_mean_at_O_eV": -0.22}, "from_the_chosen_site_Å": 5.56, "film's_change": {"furthest_move": "O by 1.93 Å", "move_over_0.5_Å": "5 O, 4 Zn and 1 In", "bonds_broken": "1 In–O, 1 Ga–O and 6 Zn–O", "bonds_made": "2 In–O, 2 Ga–O and 3 Zn–O"}, "atoms_within_3.5_Å_xyz": "O -0.74 -0.63 1.68; Zn -2.00 -0.47 0.30; Zn 0.50 1.98 0.77; O 1.15 1.63 -0.93; Ga 0.80 -1.58 1.33; Zn 1.07 0.36 -2.36; O 2.28 -0.50 1.31; O -2.00 -1.98 -1.00; O -1.24 2.24 1.56; O 0.91 -2.90 0.05; O -2.94 0.65 -0.92; O 0.54 -1.42 -2.97; Zn 1.69 -2.43 -1.64; O 2.83 -0.71 -1.73; Ga 3.40 -0.08 -0.11", "formation_energy_eV": {"r²SCAN": 2.05, "HSE06": 2.12, "DD-PBE0": 2.94, "HISS": 3.01, "HSE06, relaxed": 2.19}, "of_which_the_images'_correction_in_r²SCAN_eV": 0.31, "a_lower_form_one_hop_away": {"hop": "the vacancy moves", "barrier_in_r²SCAN_eV": 0.45, "formation_energy_eV": {"r²SCAN": 1.82, "HSE06": 1.91, "DD-PBE0": 2.73, "HISS": 2.83, "HSE06, relaxed": 1.99}}, "formation_energy_at_the_chosen_site,_before_it_settles_eV": {"r²SCAN": 2.28, "HSE06": 2.41, "DD-PBE0": 3.24, "HISS": 3.37, "HSE06, relaxed": 2.52}}, {"charge": "+1", "starting_structures": "4, of which 4 gave electrons to the conduction band", "no_form": "r²SCAN found none here, and the hybrids weren't tried."}, {"charge": "0", "starting_structures": "35, of which 19 gave electrons to the conduction band and 1 trapped their charge elsewhere in the film", "trapped_electrons": {"of_the_highest_filled_level": "In with 3 O has 28% (and gains 0.83 e), In with 5 O has 9% (and gains 0.27 e)", "closest_of_those_metals": "In–In at 2.97 Å, against 3.66 in the perfect film"}, "film's_change": {"furthest_move": "O by 0.82 Å", "move_over_0.5_Å": "6 O, 2 Zn, 1 In and 1 Ga", "bonds_broken": "2 In–O and 2 Zn–O", "bonds_made": "1 In–O, 1 Ga–O and 2 Zn–O"}, "atoms_within_3.5_Å_xyz": "In 1.02 0.84 -0.74; In -1.24 -0.99 -1.36; O 2.22 0.16 0.96; O -0.22 -0.44 2.46; Ga 1.30 -1.25 1.75; In -2.16 -0.24 1.70; O 0.60 2.74 0.38; O -2.89 0.08 -0.25; O -1.59 -2.43 0.41; O 1.29 -2.60 0.48; O -1.56 1.00 -2.37; O 0.35 -2.04 -2.25; O -1.62 1.92 2.21; O 3.03 0.71 -1.48; Ga -1.09 3.19 0.93", "trapped_electrons'_Kohn–Sham_level_eV": {"r²SCAN": -0.4, "HSE06": -0.93, "DD-PBE0": -1.76, "HISS": -1.38, "HSE06, relaxed": -1.04}, "formation_energy_eV": {"r²SCAN": 3.44, "HSE06": 3.18, "DD-PBE0": 3.25, "HISS": 3.66, "HSE06, relaxed": 3.2}}], "level_(+2/0)_from_the_conduction_edge_eV": {"r²SCAN": 0.69, "HSE06": 0.53, "DD-PBE0": 0.15, "HISS": 0.33, "HSE06, relaxed": 0.5}, "that_level_with_the_lower_forms_one_hop_away_eV": {"r²SCAN": 0.81, "HSE06": 0.64, "DD-PBE0": 0.26, "HISS": 0.42, "HSE06, relaxed": 0.6}, "stable_charge_at_the_conduction_edge,_before_any_hop": {"r²SCAN": "+2", "HSE06": "+2", "DD-PBE0": "+2", "HISS": "+2", "HSE06, relaxed": "+2"}, "those_methods_agree_on_it": true, "levels_with_every_charge_at_the_chosen_site_eV": {"(+2/0)": {"r²SCAN": 0.58, "HSE06": 0.39, "DD-PBE0": 0.0, "HISS": 0.15, "HSE06, relaxed": 0.34}}, "repeats": [{"method": "Exact exchange with RPA correlation in our DFT code, on r²SCAN's orbitals, with a screening cutoff of 200 eV and at the same k-point and structures. The program warns of so coarse a mesh, but in one InGaZnO₄ cell a 2×2×2 one moved a level and two barriers by under 0.01 eV (about 1% of a barrier). The gap and the edge are G₀W₀'s, on r²SCAN, with a 2×2×2 mesh and a screening cutoff of 100 eV, and the images' correction is r²SCAN's.", "cell's_gap_eV": 2.84, "level_(+2/0)_from_the_conduction_edge_eV": 0.15}], "notes": ["At charge +2, it settled further once its search was pooled with another in this cell.", "At charge +2, the film doesn't go back once the defect is undone, but in r²SCAN stays 0.13 eV over where it began.", "At charge 0, r²SCAN's search found a way under 0.2 eV high on which it gives electrons to the conduction band.", "At charge 0, a start whose charge was trapped further off, and so doesn't count as this defect's, lay 0.7 eV lower in the search."], "note_on_the_runs": "A run of rough relaxations has up to four, with the time of all and the steps of the longest.", "run_times": ["rough r²SCAN relaxations of a search, in our DFT code, 41 runs (167 to 168 atoms): 43 to 666 s each on 8 vCPUs (AMD EPYC).", "relaxations with a learned potential, and not DFT, 2 runs (167 atoms): 7 to 8 s each on one shared H100.", "rough r²SCAN relaxations of a search, in our DFT code, 8 runs (167 to 168 atoms): 160 to 1,706 s each on 4 vCPUs (AMD EPYC, AMD EPYC 9755, Intel Xeon).", "r²SCAN relaxation and single point, in our DFT code, 5 runs (167 to 168 atoms): 176 to 282 s each on 8 vCPUs (AMD EPYC, AMD EPYC 9755, Intel Xeon).", "single points in HSE06, DD-PBE0, HISS, with the search for lower states, in our DFT code (167 atoms): 37 s on one H100.", "HSE06 relaxation and single point, in our DFT code (167 atoms): 23 s on one H100.", "single points in HSE06, DD-PBE0, HISS, with the search for lower states, in our DFT code, 3 runs (167 to 168 atoms): 38 to 51 s each on one H200.", "HSE06 relaxation and single point, in our DFT code, 3 runs (167 to 168 atoms): 21 to 26 s each on one H200.", "the molecule O₂ in each method, in our DFT code (2 atoms): 231 s on 8 vCPUs (AMD EPYC).", "r²SCAN force constants by finite differences, in our DFT code (168 atoms): 243 s on 8 vCPUs (AMD EPYC).", "single point with r²SCAN, then GW, in our DFT code (168 atoms): 37 s on one H200.", "single point with r²SCAN, then the RPA, in our DFT code (167 atoms): 101 s on one H100.", "single point with r²SCAN, then the RPA, in our DFT code (167 atoms): 90 s on one H200.", "r²SCAN relaxation and single point, in our DFT code (168 atoms): 13 s on one H200.", "single points in r²SCAN, HSE06, DD-PBE0, HISS, with the search for lower states, in our DFT code (168 atoms): 134 s on one H200.", "single points in HSE06, with the search for lower states, in our DFT code (168 atoms): 43 s on one H200."]}